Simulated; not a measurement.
{"formula": "Ir3PdSi4", "space_group": "Pm", "property": "Mössbauer parameters", "of": {"nucleus": "193Ir"}, "method": {"name": "r²SCAN", "program": "dft", "known_error": "These runs use's own PAW data, which differ from the ground state's."}, "notes": ["Spin–orbit coupling is left out, which can move the gradients at and beside Ir. In our tests it moved some heavy elements' by next to nothing, and Bi's in Bi₂Se₃ by over half."], "values": {"sites": {"Ir1": {"isomer_shift_mm_per_s": -0.29, "quadrupole_splitting_mm_per_s": 3.66, "Vzz_1e21_V_per_m2": 23.7, "asymmetry": 0.11, "Vzz_axis": "along b"}, "Ir2": {"isomer_shift_mm_per_s": -0.18, "quadrupole_splitting_mm_per_s": 3.67, "Vzz_1e21_V_per_m2": 23.7, "asymmetry": 0.19, "Vzz_axis": "along b"}, "Ir3": {"isomer_shift_mm_per_s": -0.19, "quadrupole_splitting_mm_per_s": 3.52, "Vzz_1e21_V_per_m2": 20.7, "asymmetry": 0.8, "Vzz_axis": "along b"}}, "mean_isomer_shift_mm_per_s": -0.22}, "structure": {"cell": {"a": 5.488, "b": 3.397, "c": 6.167, "beta": 90.53}, "sites": [["Ir", "1a", 0, 0, 0], ["Ir", "1a", 0.5007, 0, 0.0904], ["Ir", "1b", 0.5028, 0.5, 0.4957], ["Pd", "1b", 0.0029, 0.5, 0.5939], ["Si", "1a", 0.1916, 0, 0.3617], ["Si", "1a", 0.6711, 0, 0.7271], ["Si", "1b", 0.326, 0.5, 0.8661], ["Si", "1b", 0.8141, 0.5, 0.2172]], "relaxed_in": "r²SCAN", "starting_structure": "a guess, made by putting other elements into another crystal's structure, and relaxing or resizing it with learned potentials"}, "ground_state": {"method": "r²SCAN", "program": "dft", "energy_above_hull_meV_per_atom": 0, "magnetic_order": "none"}, "notes_on_the_results": {"notes": ["The parameters are for atoms at rest. Velocities are for the γ ray of 73 keV. The splitting has the sign of eQVzz, for the ground level's tabulated quadrupole moment Q of +751 mb (Stone, IAEA, INDC(NDS)-0833, 2021). A site's number counts its element's sites in the structure's order.", "By Löwdin's projections in the DFT code, Ir1's d orbitals hold 8.12 electrons, and dxy + dx²−y² − (dxz + dyz)/2 − dz² is −0.11, with z along the axis of Vzz; Ir2's d orbitals hold 8.12 electrons, and dxy + dx²−y² − (dxz + dyz)/2 − dz² is −0.11, with z along the axis of Vzz; Ir3's d orbitals hold 8.13 electrons, and dxy + dx²−y² − (dxz + dyz)/2 − dz² is −0.10, with z along the axis of Vzz. These counts move charge from anions to cations, so they compare only between sites with like neighbours, and to about 0.03 electron. A positive imbalance makes Vzz more positive, but uneven p orbitals, which aren't counted, often outweigh it.", "The isomer shift is against Ir metal, from the density at the nucleus by a straight line that is fitted to the measured shifts of 7 sites. So few sites make the known error itself unsure, and five of them are complex ions, which we calculated in salts of our own choice."]}, "run_times": {"this_property": ["r²SCAN single point with electric field gradients (8 atoms, 3,366 k-points): 2.5 min on 4 vCPUs (Intel Xeon).", "r²SCAN single point with electric field gradients on a coarser k-mesh as a check (8 atoms, 1,680 k-points): 73 s on 4 vCPUs (Intel Xeon).", "r²SCAN single point (8 atoms, 770 k-points): 17 s on 16 vCPUs (AMD EPYC).", "Together these used 19 vCPU-minutes."]}}